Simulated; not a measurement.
{"formula": "Ni2IrPd", "space_group": "Pmmm", "property": "Bader charges", "method": {"name": "r²SCAN, with Bader's analysis of the density", "program": "our DFT code", "known_error": "In our tests on over 100 crystals, our DFT code's and VASP's mean charges of an element differed by 0.01 e in the median, and by about 0.3 e at most, in perchlorates, where our DFT code's match a calculation with all the electrons."}, "notes": ["A Bader charge is not an oxidation state: in a salt it's usually smaller, and in an alloy it also counts how the atoms share the space.", "Our own script averages the atoms' charges, and gives any maximum of the density on a bond between two like atoms of a non-metal or metalloid to those atoms.", "Electrons between the atoms, as in an electride, count as an atom's unless the density has a maximum there.", "The values leave out spin–orbit coupling.", "The remaining notes are on the crystal's structure and ground state.", "r²SCAN can give a metal moments that are too large, or that the real one lacks, and can choose the wrong order."], "structure": {"cell": {"a": 2.668, "b": 3.525, "c": 5.39}, "sites": [["Ni", "2q", 0, 0, 0.2373], ["Ir", "1f", 0.5, 0.5, 0], ["Pd", "1h", 0.5, 0.5, 0.5]], "relaxed_in": "r²SCAN", "starting_structure": "a calculated one from the Alexandria database"}, "values": {"mean_charges_e": {"Ni": 0.3, "Ir": -0.35, "Pd": -0.24}, "mean_basin_volumes_Å3": {"Ni": 10.1, "Ir": 15.8, "Pd": 14.8}}, "ground_state": {"method": "r²SCAN", "program": "our DFT code", "energy_above_hull_meV_per_atom": 72, "magnetic_order": "antiferromagnetic"}, "run_times": {"this_property": ["Our DFT code, r²SCAN single point with Bader charges (8 atoms, 2,160 k-points, spin-polarised): 80 s on 16 vCPUs (Intel Xeon)."]}}